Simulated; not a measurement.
{"formula": "Cs3SbO4", "space_group": "Pnma", "property": "relaxed structure and formation energy", "method": {"name": "r²SCAN+rVV10", "program": "dft", "known_error": "On compounds with a large volume per atom in our tests, it missed measured formation enthalpies by 0.06 eV per atom and volumes by 1.7% on average. Its competing phases and elements may have used one too. Put on one zero, their energies agreed within 0.13 meV per atom in nine of ten, but about one magnetic run in fifty ended in another state."}, "notes": ["A learned potential took the relaxation's first steps, and DFT finished it. No distortion of lower symmetry was looked for, except any that an order of spins or orbitals brings, so the crystal may be unstable against one.", "The values with spin–orbit coupling rest on a further run, with no atom moved. All the others leave it out.", "The hull is built from a list of measured and predicted phases of these elements, in the same method. Most of those were relaxed by a learned potential and then loosely by DFT, which in a few left the potential's cell as it was.", "A label such as Cs1 counts that element's sites, in the structure's order.", "The formation energy is relative to bcc Cs, rhombohedral Sb and O₂ molecules.", "The gap in r²SCAN+rVV10 is typically 20 to 30% too narrow, by our tests."], "values": {"formation_energy_eV_per_atom": -1.769, "energy_above_hull_meV_per_atom": 0, "cohesive_energy_eV_per_atom": 3.84, "band_gap_eV": 3.55, "gap_is_direct": true, "least_direct_gap_eV": 3.55, "density_g_per_cm3": 4.89, "volume_Å3_per_atom": 24.79, "magnetic_order": "none", "formation_energy_with_spin_orbit_eV_per_atom": -1.766, "band_gap_with_spin_orbit_eV": 3.55, "least_direct_gap_with_spin_orbit_eV": 3.55, "dimensions_of_bonding": 3, "is_polar": false, "nearest_neighbours_Å": {"Sb–O": 1.88, "Cs–O": 2.85}, "neighbours": {"Cs1": "6 O at 2.85 to 3.37 Å", "Cs2": "7 O at 2.98 to 3.57 Å [1 more O at 4.06 Å]", "Sb": "4 O (2 at 1.88 and 2 at 1.89 Å) [SbO₄ tetrahedron]", "O1": "1 Sb at 1.89 Å and 5 Cs (1 at 2.90, 2 at 3.03 and 2 at 3.50 Å)", "O2": "1 Sb at 1.89 Å and 5 Cs (1 at 2.85, 2 at 3.13 and 2 at 3.17 Å)", "O3": "1 Sb at 1.88 Å and 5 Cs at 2.98 to 3.57 Å"}, "shortest_distances_of_other_pairs_Å": {"Cs–Sb": 3.74, "Cs–Cs": 3.82}, "lowest_mixture_of_other_formulas": [{"formula": "Cs3SbO3", "space_group": "P2_13", "share_of_atoms": 0.438, "formation_energy_eV_per_atom": -1.708, "structure_is_from": "the Materials Project"}, {"formula": "CsSbO3", "space_group": "R-3", "share_of_atoms": 0.312, "formation_energy_eV_per_atom": -1.765, "structure_is_by_analogy": true}, {"formula": "Cs2O2", "space_group": "Immm", "share_of_atoms": 0.25, "formation_energy_eV_per_atom": -1.225, "structure_is_from": "the Materials Project"}], "energy_above_that_mixture_meV_per_atom": -164}, "structure": {"cell": {"a": 12.77, "b": 9.143, "c": 6.795}, "sites": [["Cs", "4c", 0.0759, 0.25, 0.1497], ["Cs", "8d", 0.1468, 0.0057, 0.7], ["Sb", "4c", 0.3883, 0.25, 0.7735], ["O", "4c", 0.0054, 0.25, 0.5562], ["O", "4c", 0.2663, 0.25, 0.9309], ["O", "8d", 0.1102, 0.5798, 0.1173]], "relaxed_in": "r²SCAN+rVV10", "before_relaxation": {"source": "a calculated one from the Materials Project", "space_group": "Pnma", "cell": {"a": 12.928, "b": 9.238, "c": 6.855}, "sites": [["Cs", "4c", 0.0761, 0.25, 0.1499], ["Cs", "8d", 0.1465, 0.0065, 0.7021], ["Sb", "4c", 0.3873, 0.25, 0.775], ["O", "4c", 0.0038, 0.25, 0.5564], ["O", "4c", 0.2665, 0.25, 0.9322], ["O", "8d", 0.1115, 0.5809, 0.1193]]}}, "notes_on_the_results": {"notes": ["Learned potentials relaxed some other structures of this formula and put them higher, and DFT didn't calculate them. The nearest is in space group P2/c, and is estimated to lie about 135 meV per atom higher.", "The relaxed crystal is itself among the listed phases, one from the Materials Project, and the Materials Project or the COD lists a sample in its space group.", "No moments survive from a start with parallel spins.", "The band gap is direct, at Γ."]}, "run_times": {"relaxation_and_ground_state": ["The learned potential PET-MAD, first guess at the structure, which DFT may not use (32 atoms): 11 s on 4 vCPUs (AMD EPYC).", "r²SCAN+rVV10 single point, 2 runs (32 atoms): 17 s (48 k-points) and 18 s (12 k-points, spin-polarised) on 16 vCPUs (AMD EPYC).", "r²SCAN+rVV10 single point (32 atoms, 12 k-points): 22 s on 4 vCPUs (AMD EPYC).", "r²SCAN+rVV10 relaxation (32 atoms, 12 k-points, 5 steps): 18 s on 16 vCPUs (AMD EPYC).", "r²SCAN+rVV10 single point with band energies, 2 runs (32 atoms, 12 k-points): 12 s (bands at 4 k-points) and 29 s (bands at 44 k-points) on 16 vCPUs (AMD EPYC).", "r²SCAN+rVV10+SOC single point with band energies (32 atoms, 12 k-points, bands at 11 k-points): 37 s on 16 vCPUs (AMD EPYC).", "Together these used 37 vCPU-minutes."]}}